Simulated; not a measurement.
{"property": "core-level binding energies and their shifts (XPS)", "surface": "bare AlN(10-10)", "species": "Cl2 (chlorine), after a reaction on the surface. It is split into Cl (bonded to the surface's Al) and Cl (bonded to the surface's N). Within the adsorbate 1 Cl–Cl bond opened.", "series": ["Core levels of the products of the adsorption of chlorinating gases on bare AlN(10-10), changing the gas", "Core levels of the products of the adsorption of Cl2 on the bare nonpolar faces of hexagonal semiconductors, changing the compound"], "slab": "The slab was cut from the bulk crystal, with 4 bilayers and a bare, relaxed back. The lowest 2 are held. Here its cell has 48 Al, 48 N and 2 Cl in all, on 0.93 nm², which makes 1.08 of the added species per nm².", "definition": "A binding energy is the energy that takes one electron out of that atom's core shell, with the other electrons relaxed and the nuclei held, as in the main line of an X-ray photoelectron spectrum (XPS). It counts from the clean face's vacuum level, with the substrate's own lines held where they are on the clean face, as spectra are aligned in practice. A measured spectrum counts from the sample's Fermi level, and so lies several eV lower, so it's the distances between the lines here, the substrate's included, that compare with one. A shift is this line less the other, so that a positive one is a higher binding energy. Its initial-state part is the change in the depth of the shell's Kohn–Sham level without a hole, and its final-state part is the rest, which is negative where the hole is better screened. Satellites, multiplets and vibrations are left out.", "method": "Plane-wave PAW DFT in VASP 6.6.1, in r²SCAN, HSE06 and PBEsol, all on that one structure, with a cutoff of 450 eV, real-space projectors, Gaussian smearing of 0.05 eV, the Γ point, and the Coulomb kernel cut off across the vacuum. The PAW files are Al_GW, N_GW and Cl_GW. Each energy is the difference of two self-consistent total energies, with and without the hole (ΔSCF). The hole is spherical and has no spin, and the rest of the core is frozen. The runs have no spin. The electron leaves the slab. Our own classical correction turns the thin slab, with a hole in every cell, into a thick solid with one hole. It treats the hole as a charge in a layered dielectric (after Komsa and Pasquarello, Phys. Rev. Lett. 110, 095505, 2013), whose permittivity is the slab's own answer to a field in r²SCAN. With a hole the bands' fillings are held, with few or no empty bands, so VASP's warnings of too few bands and of their order are expected. The energy is minimised until a step gains under 3 meV, or for at most 16 steps (twice, if those still gain over 30), in PBEsol from the ground state's orbitals, and then in each other functional from the last one's. That aims at the state which grows out of the ground state, though where the hole pulls an empty level down, electrons can drift into it. Charges are Bader's, from critic2, and count the hole's own. They're only a rough guide to a shift, since a hole makes its atom's basin swell, and the border between two atoms of one element moves easily. So a species' gain of Bader electrons overstates what the hole draws from the slab, most of all where its atom is bonded to the surface. A bond here is a distance within about 0.4 Å of the sum of two covalent radii.", "scale": "The calculation gives only differences, so each functional is made to match one measured line of each element, which no shift depends on: Cl 2p3/2 at 207.39 eV in HCl gas (as given by Beach, 1985); Al 2p3/2 at 72.7 eV from the Fermi level in aluminium (as given by Preobrajenski et al., 2021), with HSE06 made to match r²SCAN on AlCl3 gas instead; N 1s at 405.52 eV in NH3 gas (as given by Jana and Herbert, 2023). ", "known_errors": "Our lab check was on OH, water and small molecules on oxides, half of them on TiO₂. r²SCAN missed 14 measured shifts between two lines of one element in one sample by 0.30 eV on average, or 11% of their mean size (HSE06 by 0.31 eV and PBEsol by 0.29 eV), and by 1.1 at most, and had the right sign in 14 of the 14 of 0.2 eV or more. It missed 4 distances between lines of unlike elements by 0.34 eV on average, or 0.16% (HSE06 by 0.26 eV and PBEsol by 0.53 eV), and by 0.5 at most. That met our own marks. It had no case like this one, with such a species on this sort of substrate, so these values' errors may be larger. The scale of Al is set in a metallic crystal, and carries over to other materials less well. On such scales r²SCAN's binding energies of gases were off from measurements by -0.1 to +0.1 eV for Sn, -1.2 to -0.3 eV for Ti, -1.1 to -0.3 eV for Cr, +0.3 to +0.4 eV for Fe and +0.2 to +0.9 eV for Co (at most 0.3%), and no other element was tested. A distance between such a line and another element's has that error too, and shifts between like compounds should be surer. On the molecules by which we chose the PAW files, r²SCAN's shifts differed on average from those of all-electron PySCF, whose whole core relaxes, by 0.09 eV for Cl (3%; 7 molecules; 0.03 eV in the final-state part alone), 0.15 eV for Al (6%; 6 molecules; 0.09 eV in the final-state part alone) and 0.04 eV for N (1%; 8 molecules; 0.02 eV in the final-state part alone). In tests on a few insulators and semiconductors, a line moved by 0.03 eV on average and 0.16 at most with the holes twice as far apart, at the same coverage (21 holes, in PBEsol); by 0.03 eV on average and 0.10 at most with a thicker slab (9 holes, in PBEsol); by 0.01 eV on average and 0.08 at most with a finer k-mesh (15 holes, in PBEsol); by 0.03 eV on average and 0.13 at most with a cutoff of 600 eV and exact projectors (9 holes, in r²SCAN). Between our thin slabs of one compound, the distance of the substrate's own lines from each other varies by up to about 0.4 eV (0.7 in SrTiO₃). No shift of a surface species from a free molecule was checked against measurements, and such a one also has the error of the face's vacuum level. The lines are for this coverage, and include the field of the species in the other cells. In three PBEsol tests outside metals, a quarter of the coverage moved a line by 0.14 to 0.37 eV, or 14 to 27% of the species' change to the vacuum level. A line also depends on its structure: bonds 0.02 Å shorter moved one molecule's Hf 4f by 0.22 eV.", "substrate": {"about": "Its own lines are of a hole on one atom near the clean slab's middle, which is only 4 Å under its outermost atoms, moved by their initial-state shifts to the mean of that element's atoms there.", "binding_energy_eV": {"Al 2p3/2": {"r²SCAN": 77.53, "HSE06": 77.4, "PBEsol": 77.48}, "N 1s": {"r²SCAN": 401.11, "HSE06": 401.12, "PBEsol": 401.35}}, "electronic_permittivity_in_the_slab's_middle_in_r²SCAN": 4.4, "change_of_the_vacuum_level_from_the_clean_face's_in_r²SCAN_eV": 0.59}, "lines": [{"line": "Cl 2p3/2", "atom": "Cl1", "which_is": "Cl, bonded to N of the surface", "atoms_like_it_with_itself": 1, "bond_lengths_ang": {"surface N": [1.78]}, "height_over_the_clean_face's_outermost_heavy_atom_ang": 1.5, "doubt": "Its energy was slow to settle, probably as electrons drifted into a level that the hole pulls down. So every functional's value may include some or all of that transfer, and a measured line may be split, or lie higher. ", "binding_energy_eV": {"r²SCAN": 205.54, "HSE06": 205.61, "PBEsol": 205.53}, "shifts": [{"from": "free Cl2's Cl bonded to Cl", "eV": {"r²SCAN": -2.38, "HSE06": -2.28, "PBEsol": -2.38}, "initial-state_part_in_r²SCAN_eV": 0.03, "final-state_part_in_r²SCAN_eV": -2.41}], "in_r²SCAN": {"bader_charge_without_and_with_the_hole_e": [-0.15, 0.28], "species'_gain_of_bader_electrons_with_the_hole": 0.54, "correction_for_the_hole's_images_already_included_eV": 3.36}}, {"line": "Cl 2p3/2", "atom": "Cl2", "which_is": "Cl, bonded to Al of the surface", "atoms_like_it_with_itself": 1, "bond_lengths_ang": {"surface Al": [2.12]}, "height_over_the_clean_face's_outermost_heavy_atom_ang": 2.2, "binding_energy_eV": {"r²SCAN": 203.49, "HSE06": 203.44, "PBEsol": 203.54}, "shifts": [{"from": "free Cl2's Cl bonded to Cl", "eV": {"r²SCAN": -4.43, "HSE06": -4.46, "PBEsol": -4.37}, "initial-state_part_in_r²SCAN_eV": -2.79, "final-state_part_in_r²SCAN_eV": -1.64}], "in_r²SCAN": {"bader_charge_without_and_with_the_hole_e": [-0.82, 0.01], "species'_gain_of_bader_electrons_with_the_hole": 0.16, "correction_for_the_hole's_images_already_included_eV": 3.66}}, {"line": "Al 2p3/2", "atom": "Al3", "which_is": "surface Al bonded to 3 N, and to Cl of the species", "atoms_like_it_with_itself": 1, "bond_lengths_ang": {"N": [1.87, 1.87, 1.97], "species Cl": [2.12]}, "height_over_the_clean_face's_outermost_heavy_atom_ang": 0.1, "binding_energy_eV": {"r²SCAN": 78.62, "HSE06": 78.52, "PBEsol": 78.49}, "shifts": [{"from": "the substrate's own line", "eV": {"r²SCAN": 1.09, "HSE06": 1.12, "PBEsol": 1.01}, "initial-state_part_in_r²SCAN_eV": 0.88, "final-state_part_in_r²SCAN_eV": 0.21}], "in_r²SCAN": {"bader_charge_without_and_with_the_hole_e": [2.4, 2.65], "correction_for_the_hole's_images_already_included_eV": 3.37}}, {"line": "N 1s", "atom": "N4", "which_is": "surface N bonded to 3 Al, and to Cl of the species", "atoms_like_it_with_itself": 1, "bond_lengths_ang": {"Al": [1.92, 1.92, 1.97], "species Cl": [1.78]}, "height_over_the_clean_face's_outermost_heavy_atom_ang": 0.0, "rerun": "So r²SCAN and HSE06 were run again from r²SCAN's own ground state, which stops sooner, with less of that transfer, and those are the values here. Where a transfer is real, the first value may be the better one. PBEsol's correction for the images takes the new dipole too. At first r²SCAN gave 403.20 eV.", "doubt": "Its energy was slow to settle, probably as electrons drifted into a level that the hole pulls down. So every functional's value may include some or all of that transfer, and a measured line may be split, or lie higher. ", "binding_energy_eV": {"r²SCAN": 403.43, "HSE06": 403.56, "PBEsol": 403.52}, "shifts": [{"from": "the substrate's own line", "eV": {"r²SCAN": 2.32, "HSE06": 2.44, "PBEsol": 2.16}, "initial-state_part_in_r²SCAN_eV": 2.12, "final-state_part_in_r²SCAN_eV": 0.2}], "in_r²SCAN": {"bader_charge_without_and_with_the_hole_e": [-1.54, -1.26], "correction_for_the_hole's_images_already_included_eV": 3.29}}], "agreement_of_the_functionals": {"shifts_whose_sign_they_agree_on": 4, "shifts_whose_sign_they_disagree_on": 0, "their_mean_span": "0.15 eV, or 6% of the shifts' mean size"}, "clean_face's_top_atoms'_binding_energies_in_r²SCAN_eV": ["N bonded to 3 Al, 0.0 Å deep: 400.17", "Al bonded to 3 N, 0.2 Å deep: 78.31", "Al bonded to 4 N, 0.8 Å deep: 77.14", "N bonded to 4 Al, 0.8 Å deep: 401.69"], "structure": {"about": "In Å, with z along the outward normal. The atoms with lines are numbered, and the rest of the species and the slab's nearest atoms follow.", "cell_ang": [[10.556, 0.0, 0.0], [-4.685, 8.773, 0.0], [0.0, 0.0, 22.0]], "atoms": ["Cl1 0.00 0.00 0.00", "Cl2 1.56 -2.92 0.75", "Al3 1.38 -2.59 -1.34", "N4 0.46 -0.85 -1.50", "N 0.31 -3.79 -2.29", "N 2.98 -2.36 -2.29", "Al -1.25 -1.14 -2.33", "Al 1.64 0.40 -2.33", "Al -1.00 1.88 -1.60", "N -2.06 0.54 -2.34", "N 0.69 2.02 -2.34", "N -0.88 -1.62 -4.12", "N 1.83 -0.17 -4.12", "Al -3.49 3.28 -2.23", "Al -0.78 4.72 -2.23", "N 3.23 0.55 -1.48", "N -2.25 -2.38 -1.48", "Al 4.04 -1.01 -1.65", "Al -1.41 -3.92 -1.65", "N -1.83 3.43 -1.50", "Al 0.02 -3.29 -4.12", "Al 2.72 -1.84 -4.12", "Al 0.19 -0.36 -5.00"]}, "run_times": ["the ground state of a slab in VASP, in PBEsol and then r²SCAN and then HSE06, with its answer to a field (98 atoms): 555 s on 16 vCPUs (AMD EPYC).", "a core hole of a slab in VASP, in PBEsol and then r²SCAN and then HSE06, 4 runs (98 atoms): 302 to 443 s each on 16 vCPUs (AMD EPYC, Intel Xeon).", "a core hole of a slab in VASP, in r²SCAN and then HSE06 (98 atoms): 397 s on 16 vCPUs (Intel Xeon)."]}